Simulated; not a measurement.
{"material": "amorphous Al₀.₉Si₀.₁O₁.₅₅ on Si", "family": "amorphous insulators on silicon, germanium and other cubic channels", "design": {"channel": "Si", "host": "Al", "guest": "Si", "share": 0.1, "nitrogen": 0}, "what": "one periodic stack of amorphous Al₀.₉Si₀.₁O₁.₅₅ and Si(001), with two interfaces", "formula": "Al48O98Si93", "method": "A stack is periodic, with two abrupt interfaces on Si(001), and has no native oxide, interlayer, hydrogen or fixed charge. The insulator has just enough extra anions to take the electrons of the faces' cut bonds. The insulator was melted and quenched between the faces by the learned potential PET-MAD, with every mass set to 25 u, under restraints that keep the channel whole, its back bonds free of anions, the anions apart and the film unpolarised. Then r²SCAN relaxed it for up to about eight steps at one k-point, with the channel's inner planes held, and lined up the two sides by the potentials at their atoms. The insulator's edges are medians over 6 cells of the glass alone, which PET-MAD quenched and r²SCAN relaxed. They are from PBE0 with 1/ε∞ of exact exchange, in one snapshot of PET-MAD's zero-point and 300 K vibrations. The channel's edges are HSE06's at r²SCAN's lattice, with the valence edge raised as spin–orbit coupling raises r²SCAN's. The code is our DFT code, but for the channel's lattice and spin–orbit shift and the glass's ε∞, which are VASP's.", "check_against_measurements": {"summary": "This method failed its check, against internal photoemission from one group on 12 channels and photoemission from seven groups on silicon. Between channels, a change in the insulator's conduction edge over the channel's valence edge was 0.68 eV off (root mean square), where 0.5 was allowed and predicting no change gives 0.70. A change of insulator was 0.69 eV off for electrons, against 0.64, and 0.87 for holes, against 0.92. Without silica, both were about twice as far off as predicting no change. Against internal photoemission, the conduction edges of insulators other than silica lay 0.5 eV too low on silicon, on average, and 0.5 eV too high on germanium. Barriers for holes were 0.7 eV too high on average, and Al₂O₃'s and HfO₂'s on silicon 0.9 to 2.3 eV too high. Nine of the alloy channels weren't compared, SiGe among them. The channel's gap, which the barrier for electrons subtracts, is unchecked, as are the density, the permittivity and the bonds.", "properties": {}}, "caveats": ["The potential feels no long-range field, and it sets where the ions near the interface end up, and so the interface's dipole. Melting eight pairs again in r²SCAN moved their mean barriers by up to 0.7 eV, and the standard errors leave that out.", "A stack has a gap if r²SCAN gives it over 0.3 eV at its one k-point. The others are averaged in, and the mean is unsound if they are the majority.", "By our own rule, a cell is partly crystallised if its cations' strongest Bragg peak is over half a perfect crystal's. Glassy ones have 0.15 to 0.4 of it, and some lie between.", "The hybrid's gaps of these glasses can miss those of real films by about 2 eV either way. Silica's is 9.9 eV against a measured 8.9 (Afanas'ev and Stesmans, 2000)."], "why_null": "On silicon, melts by this potential put the conduction edges of Al₂O₃, AlN and ZrO₂ 0.9 to 1.7 eV below those from internal photoemission, so such melts' barriers are left null where the cations are mostly Al or mostly Zr.", "against_photoemission": "This very pair wasn't compared. In the check's Al₂O₃ on Si, the insulator's conduction edge over the channel's valence edge is 1.37 eV below the median of 4 series of measurements (whose values span 0.6 eV), and the barrier for holes is 1.87 eV above the median of 6 series of measurements (whose values span 1.0 eV). This design may miss by another amount.", "this_stack": {"electron_barrier_ev": null, "hole_barrier_ev": null, "r2scan_gap_at_one_k_point_ev": 0.94}, "mean_of_all_stacks": {"electron_barrier_ev": null, "hole_barrier_ev": null, "percent_with_a_gap": 100.0}, "partly_crystallised": false, "strongest_bragg_peak_of_the_cations": 0.179, "mean_atom_of_the_channel_faces": {"bonds_to_insulator_anions": 2.0, "bonds_to_insulator_cations": 0.062, "bonds_along_the_face": 0.0, "share_with_under_four_bonds": 0.0}, "largest_force_left_ev_angstrom": 0.121, "quench_ps": 14.1, "structure_from_learned_potential": {"lattice_angstrom": [[10.88, 0.0, 0.0], [0.0, 10.88, 0.0], [0.0, 0.0, 30.575]], "sites_fractional": [["Si", 0.9823, 0.9857, 0.4501], ["Si", 0.2906, 0.272, 0.4481], ["Si", 0.9899, 0.4631, 0.4572], ["Si", 0.2804, 0.7751, 0.4486], ["Si", 0.495, 0.9716, 0.444], ["Si", 0.7699, 0.2709, 0.4411], ["Si", 0.4962, 0.4837, 0.4433], ["Si", 0.775, 0.7742, 0.4478], ["Si", 0.1335, 0.3723, 0.4061], ["Si", 0.3851, 0.1224, 0.4029], ["Si", 0.1303, 0.8792, 0.4053], ["Si", 0.3792, 0.6278, 0.4026], ["Si", 0.6296, 0.3767, 0.3972], ["Si", 0.8804, 0.1235, 0.401], ["Si", 0.6331, 0.8679, 0.3987], ["Si", 0.8885, 0.6225, 0.4089], ["Si", 0.006, 0.2518, 0.3578], ["Si", 0.2508, 0.0034, 0.358], ["Si", 0.0048, 0.7501, 0.3597], ["Si", 0.2499, 0.5022, 0.3585], ["Si", 0.5019, 0.2491, 0.3556], ["Si", 0.7521, 0.0021, 0.3559], ["Si", 0.5016, 0.7479, 0.3557], ["Si", 0.7587, 0.5079, 0.3578], ["Si", 0.125, 0.125, 0.3113], ["Si", 0.375, 0.375, 0.3113], ["Si", 0.125, 0.625, 0.3113], ["Si", 0.375, 0.875, 0.3113], ["Si", 0.625, 0.125, 0.3113], ["Si", 0.875, 0.375, 0.3113], ["Si", 0.625, 0.625, 0.3113], ["Si", 0.875, 0.875, 0.3113], ["Si", 0.0, 0.0, 0.2669], ["Si", 0.25, 0.25, 0.2669], ["Si", 0.0, 0.5, 0.2669], ["Si", 0.25, 0.75, 0.2669], ["Si", 0.5, 0.0, 0.2669], ["Si", 0.75, 0.25, 0.2669], ["Si", 0.5, 0.5, 0.2669], ["Si", 0.75, 0.75, 0.2669], ["Si", 0.125, 0.375, 0.2224], ["Si", 0.375, 0.125, 0.2224], ["Si", 0.125, 0.875, 0.2224], ["Si", 0.375, 0.625, 0.2224], ["Si", 0.625, 0.375, 0.2224], ["Si", 0.875, 0.125, 0.2224], ["Si", 0.625, 0.875, 0.2224], ["Si", 0.875, 0.625, 0.2224], ["Si", 0.0, 0.25, 0.1779], ["Si", 0.25, 0.0, 0.1779], ["Si", 0.0, 0.75, 0.1779], ["Si", 0.25, 0.5, 0.1779], ["Si", 0.5, 0.25, 0.1779], ["Si", 0.75, 0.0, 0.1779], ["Si", 0.5, 0.75, 0.1779], ["Si", 0.75, 0.5, 0.1779], ["Si", 0.125, 0.125, 0.1334], ["Si", 0.375, 0.375, 0.1334], ["Si", 0.125, 0.625, 0.1334], ["Si", 0.375, 0.875, 0.1334], ["Si", 0.625, 0.125, 0.1334], ["Si", 0.875, 0.375, 0.1334], ["Si", 0.625, 0.625, 0.1334], ["Si", 0.875, 0.875, 0.1334], ["Si", 0.0001, 0.0012, 0.0898], ["Si", 0.2532, 0.2457, 0.088], ["Si", 0.9989, 0.5003, 0.0896], ["Si", 0.2492, 0.7529, 0.0888], ["Si", 0.4972, 0.004, 0.085], ["Si", 0.7462, 0.2525, 0.0873], ["Si", 0.5006, 0.5003, 0.0878], ["Si", 0.7445, 0.7559, 0.0892], ["Si", 0.1203, 0.3695, 0.0466], ["Si", 0.3726, 0.1268, 0.0368], ["Si", 0.1244, 0.8769, 0.045], ["Si", 0.3763, 0.633, 0.0442], ["Si", 0.6252, 0.3784, 0.0404], ["Si", 0.877, 0.1274, 0.0456], ["Si", 0.6232, 0.8788, 0.0402], ["Si", 0.8751, 0.6309, 0.0482], ["Si", 0.0178, 0.229, 0.9994], ["Si", 0.219, 0.0126, 0.9951], ["Si", 0.9808, 0.7681, 0.0026], ["Si", 0.2552, 0.4905, 0.0076], ["Si", 0.4764, 0.2828, 0.9933], ["Si", 0.7802, 0.9833, 0.0005], ["Si", 0.5217, 0.7271, 0.9959], ["Si", 0.7411, 0.53, 0.0017], ["O", 0.2358, 0.7062, 0.8987], ["O", 0.1497, 0.226, 0.653], ["Al", 0.6373, 0.5865, 0.63], ["Al", 0.4973, 0.8084, 0.6047], ["Al", 0.549, 0.4945, 0.5417], ["O", 0.7952, 0.0309, 0.5464], ["O", 0.4155, 0.6233, 0.7171], ["Al", 0.8034, 0.7799, 0.7675], ["O", 0.9134, 0.1555, 0.7365], ["Al", 0.6696, 0.1012, 0.5151], ["Al", 0.0988, 0.8338, 0.7129], ["O", 0.6365, 0.7801, 0.748], ["O", 0.4245, 0.9425, 0.6208], ["O", 0.5644, 0.5275, 0.4873], ["Al", 0.0104, 0.505, 0.8454], ["O", 0.8779, 0.872, 0.9901], ["O", 0.9576, 0.7838, 0.7992], ["O", 0.0454, 0.0484, 0.7961], ["O", 0.9624, 0.9153, 0.7236], ["Al", 0.7249, 0.1694, 0.6581], ["O", 0.8206, 0.6491, 0.7309], ["Al", 0.0227, 0.0183, 0.8588], ["Al", 0.0315, 0.3786, 0.5591], ["Si", 0.5375, 0.2443, 0.5893], ["O", 0.2732, 0.2848, 0.8265], ["O", 0.1943, 0.5233, 0.9583], ["Al", 0.5289, 0.5201, 0.8612], ["O", 0.8187, 0.502, 0.9585], ["Al", 0.6923, 0.9897, 0.5896], ["O", 0.7357, 0.0228, 0.6412], ["O", 0.5907, 0.1142, 0.5688], ["O", 0.3284, 0.0337, 0.7964], ["O", 0.2156, 0.6717, 0.8105], ["Si", 0.2855, 0.2089, 0.8729], ["O", 0.1764, 0.1112, 0.8598], ["O", 0.8876, 0.7016, 0.5648], ["O", 0.1633, 0.6193, 0.5786], ["O", 0.0075, 0.4883, 0.6949], ["O", 0.9707, 0.2818, 0.954], ["O", 0.7398, 0.3008, 0.9103], ["O", 0.393, 0.3805, 0.4588], ["Al", 0.434, 0.0105, 0.8404], ["O", 0.2593, 0.2392, 0.4991], ["Al", 0.3387, 0.6335, 0.7706], ["O", 0.5082, 0.701, 0.8549], ["O", 0.6583, 0.481, 0.7816], ["O", 0.9672, 0.463, 0.6057], ["Al", 0.245, 0.8655, 0.9], ["O", 0.9124, 0.409, 0.8749], ["O", 0.6608, 0.1923, 0.7111], ["Al", 0.8892, 0.4131, 0.6601], ["O", 0.6484, 0.599, 0.5718], ["O", 0.7502, 0.0433, 0.9536], ["Al", 0.2974, 0.4277, 0.9276], ["O", 0.6274, 0.6238, 0.9898], ["O", 0.466, 0.3096, 0.7595], ["Si", 0.0816, 0.5305, 0.7414], ["Al", 0.5909, 0.3438, 0.7971], ["Al", 0.9252, 0.6412, 0.6859], ["O", 0.3856, 0.2574, 0.5894], ["O", 0.4217, 0.1438, 0.8719], ["O", 0.1185, 0.1218, 0.9887], ["O", 0.2392, 0.9499, 0.9475], ["O", 0.3664, 0.3976, 0.9831], ["Al", 0.8757, 0.765, 0.8512], ["Si", 0.5165, 0.7965, 0.8975], ["O", 0.6454, 0.8627, 0.8995], ["O", 0.5742, 0.4527, 0.6971], ["Al", 0.5296, 0.2915, 0.7005], ["O", 0.6699, 0.0962, 0.8693], ["O", 0.8065, 0.9791, 0.7827], ["Al", 0.2467, 0.2031, 0.701], ["O", 0.5498, 0.3504, 0.8523], ["Si", 0.9352, 0.0247, 0.7588], ["Al", 0.3104, 0.3342, 0.5401], ["Al", 0.2279, 0.7507, 0.5504], ["O", 0.703, 0.2199, 0.7929], ["Al", 0.7378, 0.7225, 0.5485], ["Al", 0.0067, 0.1777, 0.6251], ["Al", 0.8988, 0.2636, 0.9042], ["O", 0.3689, 0.3042, 0.6806], ["O", 0.9904, 0.7317, 0.6424], ["O", 0.0259, 0.4573, 0.5095], ["Al", 0.9557, 0.0673, 0.5485], ["O", 0.1391, 0.8656, 0.5709], ["O", 0.8111, 0.3857, 0.7165], ["Al", 0.5743, 0.7876, 0.8045], ["O", 0.1298, 0.8873, 0.8576], ["Al", 0.324, 0.567, 0.5945], ["Al", 0.4164, 0.5011, 0.6767], ["Al", 0.7542, 0.9835, 0.9013], ["Al", 0.7128, 0.5105, 0.7293], ["O", 0.971, 0.6471, 0.8736], ["Al", 0.1955, 0.1391, 0.7993], ["O", 0.6402, 0.8416, 0.5769], ["O", 0.2324, 0.7257, 0.4951], ["O", 0.9927, 0.0218, 0.6086], ["O", 0.9843, 0.2226, 0.5688], ["O", 0.3872, 0.877, 0.4603], ["Al", 0.5223, 0.7518, 0.7077], ["O", 0.1727, 0.883, 0.6641], ["O", 0.375, 0.7213, 0.5804], ["O", 0.7144, 0.7384, 0.4937], ["O", 0.5771, 0.7303, 0.6528], ["O", 0.7871, 0.551, 0.6563], ["O", 0.2577, 0.2803, 0.9161], ["O", 0.4844, 0.5285, 0.6252], ["O", 0.3009, 0.0565, 0.7052], ["Al", 0.0643, 0.8755, 0.6191], ["O", 0.1904, 0.8633, 0.7585], ["O", 0.6682, 0.5522, 0.8843], ["O", 0.0675, 0.6773, 0.7246], ["Al", 0.1016, 0.625, 0.918], ["O", 0.9275, 0.1339, 0.8757], ["O", 0.5186, 0.2482, 0.9447], ["Al", 0.776, 0.4608, 0.9059], ["O", 0.8718, 0.2495, 0.6487], ["O", 0.8768, 0.8813, 0.4591], ["O", 0.8859, 0.9113, 0.8756], ["O", 0.5647, 0.9595, 0.8107], ["O", 0.5873, 0.2484, 0.6399], ["O", 0.1523, 0.5009, 0.8755], ["O", 0.0175, 0.4976, 0.7874], ["O", 0.4159, 0.7825, 0.782], ["O", 0.3821, 0.4796, 0.5486], ["Al", 0.3169, 0.3701, 0.7791], ["O", 0.5671, 0.0147, 0.4872], ["Al", 0.1191, 0.801, 0.8076], ["Al", 0.3289, 0.9447, 0.6645], ["O", 0.0359, 0.7139, 0.9582], ["Al", 0.0018, 0.6256, 0.5924], ["O", 0.2068, 0.2459, 0.7536], ["O", 0.3915, 0.5138, 0.8936], ["O", 0.7358, 0.7556, 0.8203], ["O", 0.2748, 0.4864, 0.6443], ["O", 0.2299, 0.4957, 0.7471], ["Al", 0.7859, 0.2468, 0.7432], ["Al", 0.6932, 0.0646, 0.813], ["O", 0.4706, 0.7546, 0.9458], ["O", 0.4149, 0.8694, 0.7054], ["O", 0.0175, 0.0426, 0.4977], ["O", 0.8727, 0.3722, 0.4543], ["Al", 0.2653, 0.3284, 0.6268], ["O", 0.3862, 0.5153, 0.8099], ["O", 0.7195, 0.2246, 0.4877], ["Al", 0.3444, 0.9197, 0.7546], ["Al", 0.597, 0.236, 0.8942], ["Al", 0.2825, 0.5921, 0.8572], ["O", 0.1853, 0.3556, 0.5763], ["O", 0.5954, 0.35, 0.5603], ["O", 0.4016, 0.8937, 0.8801]]}, "structure_after_r2scan": {"lattice_angstrom": [[10.88, 0.0, 0.0], [0.0, 10.88, 0.0], [0.0, 0.0, 30.575]], "sites_fractional": [["Si", 0.9754, 0.9844, 0.4485], ["Si", 0.285, 0.2713, 0.4456], ["Si", 0.984, 0.4623, 0.4549], ["Si", 0.2749, 0.774, 0.4471], ["Si", 0.4888, 0.9704, 0.4418], ["Si", 0.7649, 0.2693, 0.4398], ["Si", 0.4905, 0.4828, 0.4409], ["Si", 0.7691, 0.7735, 0.4458], ["Si", 0.1291, 0.3721, 0.4051], ["Si", 0.3807, 0.1214, 0.4019], ["Si", 0.1259, 0.8793, 0.4051], ["Si", 0.3743, 0.6275, 0.4018], ["Si", 0.6265, 0.3765, 0.3963], ["Si", 0.876, 0.1226, 0.4004], ["Si", 0.6289, 0.8678, 0.3976], ["Si", 0.8848, 0.6221, 0.4086], ["Si", 0.0031, 0.2503, 0.3572], ["Si", 0.2485, 0.0013, 0.3573], ["Si", 0.0024, 0.7493, 0.3592], ["Si", 0.248, 0.5007, 0.3575], ["Si", 0.4998, 0.2478, 0.3551], ["Si", 0.7499, 0.0005, 0.3552], ["Si", 0.499, 0.7465, 0.355], ["Si", 0.7575, 0.5065, 0.3572], ["Si", 0.125, 0.125, 0.3113], ["Si", 0.375, 0.375, 0.3113], ["Si", 0.125, 0.625, 0.3113], ["Si", 0.375, 0.875, 0.3113], ["Si", 0.625, 0.125, 0.3113], ["Si", 0.875, 0.375, 0.3113], ["Si", 0.625, 0.625, 0.3113], ["Si", 0.875, 0.875, 0.3113], ["Si", 0.0, 0.0, 0.2669], ["Si", 0.25, 0.25, 0.2669], ["Si", 0.0, 0.5, 0.2669], ["Si", 0.25, 0.75, 0.2669], ["Si", 0.5, 0.0, 0.2669], ["Si", 0.75, 0.25, 0.2669], ["Si", 0.5, 0.5, 0.2669], ["Si", 0.75, 0.75, 0.2669], ["Si", 0.125, 0.375, 0.2224], ["Si", 0.375, 0.125, 0.2224], ["Si", 0.125, 0.875, 0.2224], ["Si", 0.375, 0.625, 0.2224], ["Si", 0.625, 0.375, 0.2224], ["Si", 0.875, 0.125, 0.2224], ["Si", 0.625, 0.875, 0.2224], ["Si", 0.875, 0.625, 0.2224], ["Si", 0.0, 0.25, 0.1779], ["Si", 0.25, 0.0, 0.1779], ["Si", 0.0, 0.75, 0.1779], ["Si", 0.25, 0.5, 0.1779], ["Si", 0.5, 0.25, 0.1779], ["Si", 0.75, 0.0, 0.1779], ["Si", 0.5, 0.75, 0.1779], ["Si", 0.75, 0.5, 0.1779], ["Si", 0.125, 0.125, 0.1334], ["Si", 0.375, 0.375, 0.1334], ["Si", 0.125, 0.625, 0.1334], ["Si", 0.375, 0.875, 0.1334], ["Si", 0.625, 0.125, 0.1334], ["Si", 0.875, 0.375, 0.1334], ["Si", 0.625, 0.625, 0.1334], ["Si", 0.875, 0.875, 0.1334], ["Si", 0.0001, 0.0004, 0.0896], ["Si", 0.2528, 0.2453, 0.0877], ["Si", 0.9982, 0.5006, 0.0895], ["Si", 0.249, 0.753, 0.0887], ["Si", 0.4979, 0.0023, 0.0851], ["Si", 0.7474, 0.251, 0.0872], ["Si", 0.5011, 0.4994, 0.0875], ["Si", 0.7453, 0.755, 0.0891], ["Si", 0.1172, 0.3677, 0.0461], ["Si", 0.3714, 0.123, 0.0364], ["Si", 0.1223, 0.8745, 0.0442], ["Si", 0.3761, 0.6331, 0.0437], ["Si", 0.6266, 0.3768, 0.0397], ["Si", 0.8756, 0.1243, 0.0447], ["Si", 0.6239, 0.8769, 0.0397], ["Si", 0.8745, 0.6306, 0.0473], ["Si", 0.0173, 0.2254, 0.9991], ["Si", 0.216, 0.0103, 0.9949], ["Si", 0.9788, 0.7671, 0.0011], ["Si", 0.2543, 0.4889, 0.0085], ["Si", 0.4761, 0.2788, 0.9944], ["Si", 0.7794, 0.9798, 0.9991], ["Si", 0.5232, 0.7249, 0.9958], ["Si", 0.7405, 0.5297, 0.0011], ["O", 0.2291, 0.7, 0.8969], ["O", 0.1301, 0.2229, 0.652], ["Al", 0.6205, 0.5868, 0.6277], ["Al", 0.4784, 0.8069, 0.6036], ["Al", 0.5317, 0.4923, 0.5395], ["O", 0.7817, 0.0276, 0.5451], ["O", 0.3977, 0.6247, 0.7156], ["Al", 0.7879, 0.7749, 0.7661], ["O", 0.8944, 0.1519, 0.7356], ["Al", 0.6596, 0.1023, 0.5133], ["Al", 0.079, 0.8306, 0.7134], ["O", 0.6204, 0.7817, 0.7466], ["O", 0.4031, 0.938, 0.6207], ["O", 0.5537, 0.5276, 0.4858], ["Al", 0.9985, 0.5, 0.8445], ["O", 0.8785, 0.8717, 0.9857], ["O", 0.9411, 0.778, 0.7983], ["O", 0.0257, 0.0468, 0.7967], ["O", 0.9424, 0.9123, 0.7242], ["Al", 0.7053, 0.166, 0.6563], ["O", 0.8013, 0.6453, 0.7288], ["Al", 0.0078, 0.0107, 0.8601], ["Al", 0.0164, 0.3751, 0.5573], ["Si", 0.5212, 0.2414, 0.5874], ["O", 0.2546, 0.2829, 0.8257], ["O", 0.198, 0.5185, 0.9577], ["Al", 0.5291, 0.523, 0.864], ["O", 0.8202, 0.5021, 0.9579], ["Al", 0.6763, 0.9861, 0.5873], ["O", 0.7174, 0.0197, 0.6392], ["O", 0.5771, 0.1127, 0.5669], ["O", 0.3085, 0.0298, 0.7964], ["O", 0.2003, 0.6666, 0.8093], ["Si", 0.267, 0.2089, 0.8728], ["O", 0.1527, 0.1154, 0.86], ["O", 0.8683, 0.6975, 0.5634], ["O", 0.1463, 0.6143, 0.5772], ["O", 0.9888, 0.4836, 0.6933], ["O", 0.9668, 0.2788, 0.9539], ["O", 0.7325, 0.3024, 0.9118], ["O", 0.3892, 0.3777, 0.4559], ["Al", 0.4165, 0.0087, 0.8402], ["O", 0.2508, 0.2392, 0.4967], ["Al", 0.3224, 0.6312, 0.7695], ["O", 0.5015, 0.6993, 0.8551], ["O", 0.638, 0.4808, 0.7803], ["O", 0.9496, 0.4591, 0.6041], ["Al", 0.2354, 0.8587, 0.9004], ["O", 0.9064, 0.3961, 0.8733], ["O", 0.6414, 0.1891, 0.7092], ["Al", 0.8699, 0.4093, 0.6586], ["O", 0.6303, 0.5972, 0.5697], ["O", 0.7425, 0.042, 0.9529], ["Al", 0.3064, 0.4211, 0.9299], ["O", 0.6272, 0.6214, 0.9858], ["O", 0.4471, 0.307, 0.7591], ["Si", 0.0638, 0.5265, 0.7397], ["Al", 0.5711, 0.3446, 0.7969], ["Al", 0.9069, 0.6366, 0.6842], ["O", 0.3695, 0.253, 0.5882], ["O", 0.4014, 0.1423, 0.8703], ["O", 0.1174, 0.1199, 0.9857], ["O", 0.2339, 0.9453, 0.9471], ["O", 0.3674, 0.3951, 0.9847], ["Al", 0.8567, 0.7552, 0.8505], ["Si", 0.5111, 0.8, 0.8971], ["O", 0.6383, 0.8701, 0.8955], ["O", 0.5536, 0.4481, 0.6965], ["Al", 0.5091, 0.2878, 0.7002], ["O", 0.656, 0.101, 0.8682], ["O", 0.7873, 0.9795, 0.7831], ["Al", 0.2249, 0.1982, 0.7007], ["O", 0.5425, 0.3528, 0.853], ["Si", 0.916, 0.0227, 0.7594], ["Al", 0.294, 0.3309, 0.5394], ["Al", 0.2109, 0.7466, 0.549], ["O", 0.6819, 0.2194, 0.7908], ["Al", 0.7198, 0.7198, 0.5459], ["Al", 0.9883, 0.1748, 0.6237], ["Al", 0.8888, 0.2566, 0.906], ["O", 0.3499, 0.2925, 0.6793], ["O", 0.9706, 0.7261, 0.6406], ["O", 0.0169, 0.456, 0.5081], ["Al", 0.9421, 0.0635, 0.547], ["O", 0.1188, 0.8583, 0.5701], ["O", 0.791, 0.3821, 0.7151], ["Al", 0.5595, 0.7873, 0.8037], ["O", 0.1209, 0.885, 0.8572], ["Al", 0.3072, 0.5627, 0.5933], ["Al", 0.4015, 0.5027, 0.6756], ["Al", 0.7541, 0.9917, 0.8994], ["Al", 0.694, 0.507, 0.7282], ["O", 0.9532, 0.6388, 0.8718], ["Al", 0.1766, 0.1373, 0.7995], ["O", 0.6205, 0.839, 0.5749], ["O", 0.2255, 0.7252, 0.4939], ["O", 0.9774, 0.0186, 0.6076], ["O", 0.9686, 0.2192, 0.5675], ["O", 0.3823, 0.875, 0.4586], ["Al", 0.5059, 0.7533, 0.7067], ["O", 0.1516, 0.8764, 0.664], ["O", 0.3567, 0.7177, 0.5801], ["O", 0.7031, 0.7392, 0.4912], ["O", 0.5593, 0.7295, 0.6516], ["O", 0.7675, 0.5464, 0.6545], ["O", 0.2464, 0.2831, 0.9157], ["O", 0.4688, 0.5274, 0.624], ["O", 0.2724, 0.0497, 0.7054], ["Al", 0.0454, 0.8704, 0.6184], ["O", 0.1715, 0.8568, 0.7588], ["O", 0.6725, 0.5533, 0.8828], ["O", 0.0474, 0.673, 0.7227], ["Al", 0.1013, 0.6143, 0.9191], ["O", 0.9025, 0.1166, 0.8809], ["O", 0.5067, 0.2513, 0.9435], ["Al", 0.7777, 0.4602, 0.9058], ["O", 0.8527, 0.2464, 0.6471], ["O", 0.87, 0.8805, 0.4582], ["O", 0.8759, 0.9016, 0.8736], ["O", 0.5464, 0.96, 0.8096], ["O", 0.5706, 0.2473, 0.6379], ["O", 0.14, 0.4992, 0.8738], ["O", 0.0012, 0.4931, 0.7859], ["O", 0.4008, 0.7789, 0.7817], ["O", 0.3652, 0.4768, 0.5471], ["Al", 0.2976, 0.3682, 0.7784], ["O", 0.5579, 0.0166, 0.4853], ["Al", 0.102, 0.7941, 0.8085], ["Al", 0.3077, 0.9407, 0.6646], ["O", 0.0348, 0.709, 0.957], ["Al", 0.9839, 0.6215, 0.5902], ["O", 0.1872, 0.2427, 0.7533], ["O", 0.3863, 0.5101, 0.8923], ["O", 0.7195, 0.7501, 0.8181], ["O", 0.2612, 0.4812, 0.6431], ["O", 0.2118, 0.4914, 0.7444], ["Al", 0.7661, 0.2429, 0.7416], ["Al", 0.6728, 0.0656, 0.8123], ["O", 0.4704, 0.7565, 0.9454], ["O", 0.3966, 0.869, 0.7056], ["O", 0.0077, 0.0414, 0.4968], ["O", 0.8675, 0.3707, 0.4527], ["Al", 0.2498, 0.3228, 0.6263], ["O", 0.3665, 0.5104, 0.8076], ["O", 0.715, 0.2249, 0.4869], ["Al", 0.3242, 0.915, 0.755], ["Al", 0.5916, 0.2391, 0.8949], ["Al", 0.2722, 0.5844, 0.8557], ["O", 0.1694, 0.3512, 0.5758], ["O", 0.5759, 0.3472, 0.5578], ["O", 0.3912, 0.8901, 0.8793]]}, "definitions": "The barrier for holes is the channel's valence edge less the insulator's, and that for electrons is the insulator's conduction edge less the channel's. By our own rule, the glass's valence edge passes over one filled level for every 20 anions, which in oxides usually puts it 0.2 to 0.7 eV under the highest, and with nitrogen can put it further. Its conduction edge passes over up to as many empty levels that are spread over fewer than ten atoms.", "run_times": ["r²SCAN and HSE06 on the channel's crystal in our DFT code (8 atoms): 26 s on 16 vCPUs (Intel Xeon).", "melt, quench and vibrations of the glass with PET-MAD, 6 runs (125 atoms): 2,697 to 4,099 s each on 4 vCPUs (AMD EPYC).", "r²SCAN relaxation of the glass in our DFT code, 6 runs (125 atoms): 99 to 333 s each on 16 vCPUs (AMD EPYC, Intel Xeon).", "levels of the glass in our DFT code, once with HSE06 and twice with dielectric-dependent PBE0, 6 runs (125 atoms): 133 to 356 s each on 16 vCPUs (AMD EPYC, Intel Xeon).", "melt and quench of the insulator on the channel with PET-MAD, 10 runs (239 atoms): 725 to 1,711 s each on 16 vCPUs (AMD EPYC, Intel Xeon).", "r²SCAN relaxation of the stack in our DFT code, 10 runs (239 atoms): 59 to 265 s each on 16 vCPUs (AMD EPYC, Intel Xeon)."]}